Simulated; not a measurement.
{"series": "Ru adatoms at an A step (with a square microfacet) of metals' close-packed faces", "what_changes": "the substrate's metal", "about": "These values are gathered from the members' own records, and the series may have further members that aren't given here. A pair of members is compared in the methods that have both. The methods disagree on it if two put it in opposite orders, each by more than any stated margin, and it's otherwise too close to tell if one is within that margin. Signs are counted likewise. A percentage is null where the mean size is within the margin. Agreement between methods doesn't show that they're right.", "quantities": [{"quantity": "energy at the step's foot, from the terrace, in eV", "methods_and_checks": ["Plane-wave PAW in the DFT code. Sites and paths were searched on a learned potential that was corrected to each member's first method, and were converged in every semilocal one, while any hybrid's values are single points. The steps lie only four to six rows apart, and wider terraces weren't tried. That, the slab's thinness and its k-mesh can each move a small value by a large part of itself. It is negative where the step's foot binds the adatom more strongly than the terrace does. It wasn't checked against measurements."], "members": [{"member": "Mg(0001)", "note": "Its own record lists a doubt, and the adatom is only metastable on the surface."}, {"member": "Ti(0001)", "note": "Its own record lists a doubt."}, {"member": "Co(0001)"}, {"member": "fcc Co(111)"}, {"member": "Ni(111)"}, {"member": "Cu(111)", "note": "Its own record lists a doubt, and the adatom is only metastable on the surface."}, {"member": "Ru(0001)", "note": "Its own record lists a doubt."}, {"member": "Rh(111)", "note": "Its own record lists a doubt."}, {"member": "Pd(111)", "note": "Its own record lists a doubt, and the adatom is only metastable on the surface."}, {"member": "Ag(111)", "note": "Its own record lists a doubt, and the adatom is only metastable on the surface."}, {"member": "Hf(0001)", "note": "Its own record lists a doubt."}, {"member": "Re(0001)"}, {"member": "Os(0001)"}, {"member": "Ir(111)", "note": "Its own record lists a doubt."}, {"member": "Pt(111)", "note": "Its own record lists a doubt, and the adatom is only metastable on the surface."}, {"member": "Au(111)", "note": "Its own record lists a doubt, and the adatom is only metastable on the surface."}], "agreement": {"margin": 0.02}}, {"quantity": "adsorption energy at the step's foot, in eV", "methods_and_checks": ["Plane-wave PAW in the DFT code. Sites and paths were searched on a learned potential that was corrected to each member's first method, and were converged in every semilocal one, while any hybrid's values are single points. The steps lie only four to six rows apart, and wider terraces weren't tried. That, the slab's thinness and its k-mesh can each move a small value by a large part of itself. An adsorption energy is from the clean slab and the free atom, and is negative where the atom binds. Against 26 measured adsorption energies of metal atoms, nearly all on metals, r²SCAN+rVV10's median error is 26% (0.53 eV; always guessing the measured median gives 15%), and it binds too strongly in 21. That misses our mark of 10%."], "members": [{"member": "Mg(0001)", "note": "Its own record lists a doubt, and the adatom is only metastable on the surface."}, {"member": "Ti(0001)", "note": "Its own record lists a doubt."}, {"member": "Co(0001)"}, {"member": "fcc Co(111)"}, {"member": "Ni(111)"}, {"member": "Cu(111)", "note": "Its own record lists a doubt, and the adatom is only metastable on the surface."}, {"member": "Zn(0001)", "note": "Its own record lists a doubt, and the adatom is only metastable on the surface."}, {"member": "Ru(0001)", "note": "Its own record lists a doubt."}, {"member": "Rh(111)", "note": "Its own record lists a doubt."}, {"member": "Pd(111)", "note": "Its own record lists a doubt, and the adatom is only metastable on the surface."}, {"member": "Ag(111)", "note": "Its own record lists a doubt, and the adatom is only metastable on the surface."}, {"member": "Hf(0001)", "note": "Its own record lists a doubt."}, {"member": "Re(0001)"}, {"member": "Os(0001)"}, {"member": "Ir(111)", "note": "Its own record lists a doubt."}, {"member": "Pt(111)", "note": "Its own record lists a doubt, and the adatom is only metastable on the surface."}, {"member": "Au(111)", "note": "Its own record lists a doubt, and the adatom is only metastable on the surface."}], "agreement": {"margin": 0.02, "all methods": {"on_each_member's_sign": {"agree": 17, "disagree": 0}, "on_each_pair's_order": {"agree": 127, "disagree": 5, "too_close_to_tell": 1}}}}, {"quantity": "barrier for hopping along the step's foot, in eV", "methods_and_checks": ["Plane-wave PAW in the DFT code. Sites and paths were searched on a learned potential that was corrected to each member's first method, and were converged in every semilocal one, while any hybrid's values are single points. The steps lie only four to six rows apart, and wider terraces weren't tried. That, the slab's thinness and its k-mesh can each move a small value by a large part of itself. A barrier for hopping is the highest saddle on the lowest route that was found from the adatom's lowest site to a copy of it, less that site's energy. Against 5 measured barriers along steps, r²SCAN+rVV10's median error is 35% (0.27 eV), and against 10 measured Ehrlich–Schwoebel barriers it is 0.15 eV (120% of their mean size), with 0.68 eV the worst. PBEsol's are 39% and 136%, and RPBE's 30% and 98%. Always guessing the median measured value would err by 18% and 0.05 eV (44%), so both miss our marks. It was noticed afterwards that one measured descent probably counts from a trap at the step's brink. Counted so, r²SCAN+rVV10's median error falls to 0.10 eV (85%), which still misses. Real steps have kinks, at which descent can be easier."], "members": [{"member": "Ti(0001)", "note": "Its own record lists a doubt."}, {"member": "Co(0001)"}, {"member": "fcc Co(111)"}, {"member": "Ni(111)"}, {"member": "Cu(111)", "note": "Its own record lists a doubt, and the adatom is only metastable on the surface."}, {"member": "Zn(0001)", "note": "Its own record lists a doubt, and the adatom is only metastable on the surface."}, {"member": "Ru(0001)", "note": "Its own record lists a doubt."}, {"member": "Rh(111)", "note": "Its own record lists a doubt."}, {"member": "Pd(111)", "note": "Its own record lists a doubt, and the adatom is only metastable on the surface."}, {"member": "Ag(111)", "note": "Its own record lists a doubt, and the adatom is only metastable on the surface."}, {"member": "Hf(0001)", "note": "Its own record lists a doubt."}, {"member": "Re(0001)"}, {"member": "Os(0001)"}, {"member": "Ir(111)", "note": "Its own record lists a doubt."}, {"member": "Pt(111)", "note": "Its own record lists a doubt, and the adatom is only metastable on the surface."}, {"member": "Au(111)", "note": "Its own record lists a doubt, and the adatom is only metastable on the surface."}], "agreement": {"margin": 0.02}}, {"quantity": "Ehrlich–Schwoebel barrier, by exchange, in eV"}, {"quantity": "Ehrlich–Schwoebel barrier, by a hop, in eV"}]}